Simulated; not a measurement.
{"formula": "(NH4)2ReCl6", "space_group": "Fm-3m", "property": "altermagnetism and spin splitting", "method": {"name": "r²SCAN+rVV10", "program": "dft", "known_error": "Its classing of a given order agreed with a second analysis for all 137 antiferromagnets in our tests, so it is as sure as the calculated order and structure."}, "notes": ["The values leave out spin–orbit coupling.", "The remaining notes are on the crystal's structure and ground state.", "Without a U, the gap in r²SCAN+rVV10 of a compound with moments on an open d shell can be several times too narrow.", "The magnetic orders were compared without spin–orbit coupling, which is strong on Re, and can change which is lowest.", "r²SCAN+rVV10 can choose the wrong magnetic order, or give one to a crystal that really has none."], "values": {"is_altermagnet": false, "largest_spin_moment_within_a_sphere_μB": 1.81}, "structure": {"cell": {"a": 9.774}, "sites": [["N", "8c", 0.25, 0.25, 0.25], ["H", "32f", 0.3106, 0.3106, 0.3106], ["Re", "4a", 0, 0, 0], ["Cl", "24e", 0.2416, 0, 0]], "relaxed_in": "r²SCAN+rVV10", "starting_structure": "a calculated one from the Materials Project"}, "ground_state": {"method": "r²SCAN+rVV10", "program": "dft", "energy_above_hull_meV_per_atom": 0, "magnetic_order": "antiferromagnetic"}, "notes_on_the_results": {"notes": ["In the calculated order, spins are opposed in 2/3 of the Re–Re pairs at 6.91 Å and in none at 9.77 Å. The real crystal's pattern can be another.", "It isn't an altermagnet, since a translation takes one spin's atoms to the other's, which makes the two spins' bands the same at every k-point. None of the orders that were searched is one."]}}